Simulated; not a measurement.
{"material": "amorphous SiO₂/largely crystalline HfO₂ with an oxide layer of 75% Lu and 25% Al", "family": "dipole layers between amorphous silica and largely crystalline hafnia", "design": {"dopant": "Al", "codopant": "Lu", "share": 75}, "added_cations_1e14_per_cm2": {"Al": 1.81, "Lu": 5.44}, "method": "Learned potentials made this structure. NEP89 quenched the two films, and PET-MAD relaxed them, and then, with every mass set to 25 u, melted the middle of the stack at 5000 K, held it at 3200 K for 4.5 ps, cooled it to 1400 K in 9 ps and then to 100 K, and relaxed it. r²SCAN at 500 eV (PAW, Γ point, dipole correction) then relaxed it for up to 12 steps, towards 0.12 eV/Å. Atoms tagged 0 stayed where the potentials put them, and those tagged 2 moved as one body. The undoped stacks' and crystalline oxides' values were calculated beforehand in the DFT code, with the same PAW files. A threshold shift is the vacuum step of a blank, which is the same stack with a layer of HfO₂, less this stack's.", "check_against_measurements": "This method missed its check: for six elements, differences between mean shifts were 0.32 V off, where 0.25 was allowed and predicting no change gives 0.44. That supports a large change's direction, and not its size. The other quantities are unchecked. Measured with Al alone, in other stacks: +40 mV for each 10¹⁴/cm² (Suarez-Segovia et al., IEEE Electron Device Letters), and +0.12 V for 0.56 nm of its oxide (Zheng et al., IEEE Transactions on Electron Devices, 2022). No measured shift was compared for Lu.", "limits": "There is no silicon channel, gate metal or fixed charge, and the layer was put at the interface by hand. The potentials have no explicit long-range electrostatics. PET-MAD's energies favour large dipoles more than r²SCAN's do, so it probably exaggerates differences between layers. The slab's free faces can set its gap. The melt's height is fixed by an assumed volume for each oxide, which the added thickness mostly repeats.", "note": "This is one small glass. Its step scatters from glass to glass by 0.6 to 1.2 V, depending on the layer, so only the mean of many is a prediction. A state's shares are as the DFT code divides it among the atoms, and another division would give other shares.", "zero_of_the_shifts": "The blank only adds HfO₂ to HfO₂, which should shift nothing, yet its vacuum step lies 0.26 ± 0.05 V from that of the stack with no layer, for an unknown cause. So the zero of these shifts is unsure by about that much, and those from the blank were mostly more negative than the measured ones. This layer's mean shift is negative from the blank and positive from the stack with no layer, so the calculation doesn't show which way it moves a threshold.", "threshold_shift_of_all_cells_V": {"mean": -0.116, "standard_error": 0.075, "cells": 128, "mean_from_the_stack_with_no_layer": 0.149}, "r2SCAN": {"vacuum_step_hafnia_less_silica_eV": -1.124, "slab_gap_eV": 4.149, "highest_filled_state_shares": {"O": 0.93, "Si": 0.04, "Hf": 0.0, "Lu": 0.03, "Al": 0.0}, "lowest_empty_state_shares": {"O": 0.57, "Si": 0.02, "Hf": 0.36, "Lu": 0.04, "Al": 0.01}, "threshold_shift_V": 0.208, "largest_force_left_eV_per_angstrom": 0.107, "dopants": {"Al": {"effective_coordination_number": 4.18, "oxygen_bond_angstrom": 1.803, "share_of_its_oxygens_on_Si": 0.56, "share_of_its_oxygens_on_Hf": 0.56}, "Lu": {"effective_coordination_number": 5.48, "oxygen_bond_angstrom": 2.231, "share_of_its_oxygens_on_Si": 0.47, "share_of_its_oxygens_on_Hf": 0.67}}, "Si_O_Si_bridges": 38, "oxygens_on_one_Si": 20, "O_O_bonds": 0}, "structure_from_the_learned_potentials": {"cell_angstrom": [10.5, 10.5, 29.0], "elements": "O O O O O O O O O O Si O O Si O Si O Si Si Si O O Si O Si Si O O O O O O O O O Si Si Si Si O O O O Si Si Si Si O O O O O O Si O Si Si Si O Si Si O O O Si O O O O O O O O O Hf O O Hf O O O O Hf Hf O Hf Hf O O O O O O O Hf Hf Hf O O O Hf O O O O Hf O O O O O Hf Hf O O O O Hf O O O Hf Hf O O Hf Hf O O O Hf O Hf O O Hf Hf O Hf O Hf O O O O O Lu Lu Al Lu Lu O O O O Al Lu O Lu O O O O O", "tags": "11111101011001100110110011000111111010000000110010101101010001010100000021221212222211112112111112211221111222121222221121212211222221111121221111111111111111111111", "positions_angstrom": [[2.026, 8.082, 14.333], [2.964, 6.407, 12.501], [8.723, 9.923, 10.512], [10.413, 2.601, 11.127], [7.497, 4.769, 9.963], [8.972, 7.08, 14.383], [4.453, 9.65, 6.802], [10.134, 8.599, 12.164], [8.537, 1.467, 6.353], [9.628, 5.215, 11.415], [3.264, 5.173, 11.479], [7.376, 3.233, 5.04], [0.946, 4.693, 7.042], [5.92, 4.39, 12.867], [5.962, 0.234, 10.667], [6.876, 3.673, 8.964], [5.668, 2.308, 6.565], [5.155, 8.513, 17.052], [1.41, 2.838, 10.632], [7.638, 4.477, 6.081], [8.463, 7.278, 10.425], [7.048, 2.136, 9.493], [7.037, 1.801, 5.826], [3.736, 7.984, 8.861], [2.006, 1.479, 13.209], [10.055, 10.172, 9.556], [4.227, 7.091, 6.454], [0.634, 2.072, 6.634], [2.06, 8.692, 6.936], [7.433, 8.67, 12.476], [4.486, 4.314, 12.148], [3.731, 5.687, 10.031], [8.151, 0.533, 15.381], [2.368, 1.832, 11.638], [2.31, 8.933, 11.958], [10.15, 5.696, 7.066], [0.87, 9.652, 11.985], [1.544, 3.213, 7.372], [5.978, 0.838, 9.213], [6.539, 0.26, 5.449], [0.088, 8.867, 8.768], [5.784, 6.479, 8.431], [7.687, 3.846, 7.579], [4.573, 2.698, 7.691], [4.698, 2.44, 17.086], [4.703, 6.903, 9.565], [0.469, 8.68, 7.186], [9.09, 5.178, 5.941], [5.413, 7.497, 10.835], [5.279, 3.87, 8.606], [4.566, 8.394, 13.342], [10.352, 9.984, 6.41], [1.938, 4.287, 11.26], [8.65, 8.508, 11.436], [9.738, 0.863, 8.541], [3.004, 7.936, 13.04], [5.798, 6.813, 6.824], [8.866, 5.707, 10.103], [4.536, 1.378, 8.647], [9.944, 0.983, 6.94], [3.575, 8.362, 7.272], [6.002, 4.1, 14.477], [6.461, 5.6, 5.995], [3.036, 0.666, 14.183], [6.073, 9.755, 6.665], [7.028, 3.334, 12.331], [9.519, 5.755, 8.559], [6.605, 8.215, 6.513], [3.15, 3.108, 7.031], [6.627, 10.364, 8.081], [1.504, 2.949, 8.959], [10.481, 7.232, 6.669], [4.647, 1.377, 22.142], [3.206, 8.728, 19.224], [1.145, 8.098, 23.532], [1.142, 9.352, 21.949], [1.126, 10.274, 17.907], [6.394, 5.514, 22.431], [5.537, 3.789, 17.586], [1.147, 6.627, 22.144], [6.393, 4.139, 23.902], [8.141, 9.354, 21.949], [9.894, 5.516, 22.432], [4.647, 2.847, 23.533], [6.432, 0.138, 20.343], [9.724, 6.538, 18.59], [0.343, 7.027, 15.179], [6.982, 6.332, 16.408], [8.144, 6.63, 22.142], [9.636, 7.319, 16.817], [10.45, 1.692, 16.157], [1.148, 4.101, 21.952], [8.241, 7.638, 19.364], [1.677, 7.698, 16.76], [6.216, 5.53, 18.062], [1.373, 9.497, 19.815], [1.222, 4.144, 19.776], [2.896, 1.699, 23.959], [2.894, 4.14, 23.91], [0.707, 5.168, 15.014], [8.132, 3.933, 19.878], [9.89, 1.7, 23.959], [2.896, 6.951, 23.96], [6.467, 5.091, 20.069], [8.606, 3.967, 14.703], [7.618, 5.669, 14.739], [2.777, 5.314, 20.142], [6.394, 9.391, 23.907], [8.145, 1.382, 22.133], [4.645, 6.629, 22.14], [10.424, 9.569, 15.324], [9.892, 0.264, 22.432], [4.574, 10.337, 19.556], [6.393, 6.948, 23.959], [9.894, 6.95, 23.958], [4.651, 9.353, 21.947], [4.642, 4.102, 21.951], [2.894, 0.265, 22.432], [0.978, 5.234, 18.082], [8.568, 2.238, 19.032], [1.144, 1.377, 22.149], [8.024, 9.542, 19.703], [4.646, 8.098, 23.531], [9.927, 10.444, 20.142], [2.895, 9.391, 23.901], [8.145, 2.848, 23.528], [7.237, 2.27, 14.589], [4.703, 6.973, 17.551], [8.145, 4.106, 21.946], [6.399, 1.697, 23.956], [8.144, 8.099, 23.533], [9.893, 4.142, 23.903], [6.397, 0.262, 22.431], [4.562, 1.341, 18.296], [0.916, 2.564, 18.631], [1.844, 9.51, 16.167], [10.002, 1.176, 18.11], [8.655, 10.078, 17.887], [1.145, 2.85, 23.536], [2.777, 0.389, 20.374], [2.896, 5.512, 22.436], [9.89, 9.392, 23.904], [9.893, 5.01, 20.256], [5.606, 1.699, 15.898], [0.731, 7.628, 19.443], [6.439, 6.015, 12.977], [1.292, 3.43, 16.183], [7.5, 1.284, 11.652], [9.818, 0.732, 14.699], [8.317, 8.975, 16.069], [4.991, 10.415, 14.639], [3.252, 2.942, 16.58], [6.162, 8.806, 15.793], [8.268, 5.032, 18.216], [0.756, 0.31, 13.16], [5.967, 7.699, 12.408], [10.042, 3.737, 12.904], [8.994, 1.739, 13.393], [2.638, 6.794, 18.545], [3.88, 9.423, 16.473], [5.843, 9.143, 18.386], [0.746, 10.454, 10.591], [6.275, 1.018, 13.377], [1.296, 2.73, 13.956]]}, "structure_after_r2SCAN": {"cell_angstrom": [10.5, 10.5, 29.0], "elements": "O O O O O O O O O O Si O O Si O Si O Si Si Si O O Si O Si Si O O O O O O O O O Si Si Si Si O O O O Si Si Si Si O O O O O O Si O Si Si Si O Si Si O O O Si O O O O O O O O O Hf O O Hf O O O O Hf Hf O Hf Hf O O O O O O O Hf Hf Hf O O O Hf O O O O Hf O O O O O Hf Hf O O O O Hf O O O Hf Hf O O Hf Hf O O O Hf O Hf O O Hf Hf O Hf O Hf O O O O O Lu Lu Al Lu Lu O O O O Al Lu O Lu O O O O O", "tags": "11111101011001100110110011000111111010000000110010101101010001010100000021221212222211112112111112211221111222121222221121212211222221111121221111111111111111111111", "positions_angstrom": [[2.049, 8.136, 14.095], [3.012, 6.413, 12.408], [8.749, 9.914, 10.498], [10.463, 2.59, 11.129], [7.505, 4.768, 9.958], [9.031, 7.024, 14.17], [4.453, 9.65, 6.802], [10.218, 8.583, 12.072], [8.537, 1.467, 6.353], [9.673, 5.224, 11.38], [3.299, 5.149, 11.428], [7.376, 3.233, 5.04], [0.946, 4.693, 7.042], [5.956, 4.398, 12.815], [6.013, 0.241, 10.665], [6.876, 3.673, 8.964], [5.668, 2.308, 6.565], [5.232, 8.431, 16.772], [1.448, 2.817, 10.614], [7.638, 4.477, 6.081], [8.466, 7.271, 10.408], [7.057, 2.133, 9.456], [7.037, 1.801, 5.826], [3.736, 7.984, 8.861], [2.088, 1.44, 13.115], [10.067, 10.176, 9.538], [4.227, 7.091, 6.454], [0.634, 2.072, 6.634], [2.06, 8.692, 6.936], [7.494, 8.666, 12.458], [4.519, 4.298, 12.107], [3.742, 5.655, 9.974], [8.208, 0.488, 15.251], [2.45, 1.799, 11.549], [2.393, 8.944, 11.747], [10.15, 5.696, 7.066], [0.947, 9.645, 11.876], [1.544, 3.213, 7.372], [5.978, 0.838, 9.213], [6.539, 0.26, 5.449], [0.088, 8.867, 8.768], [5.784, 6.479, 8.431], [7.687, 3.846, 7.579], [4.573, 2.698, 7.691], [4.794, 2.438, 16.944], [4.698, 6.894, 9.547], [0.469, 8.68, 7.186], [9.09, 5.178, 5.941], [5.418, 7.48, 10.81], [5.279, 3.87, 8.606], [4.606, 8.427, 13.214], [10.352, 9.984, 6.41], [1.969, 4.264, 11.255], [8.702, 8.496, 11.411], [9.738, 0.863, 8.541], [3.074, 7.964, 12.851], [5.798, 6.813, 6.824], [8.874, 5.703, 10.09], [4.536, 1.378, 8.647], [9.944, 0.983, 6.94], [3.575, 8.362, 7.272], [6.056, 4.109, 14.422], [6.461, 5.6, 5.995], [3.077, 0.576, 14.095], [6.073, 9.755, 6.665], [7.085, 3.37, 12.28], [9.519, 5.755, 8.559], [6.605, 8.215, 6.513], [3.15, 3.108, 7.031], [6.627, 10.364, 8.081], [1.504, 2.949, 8.959], [10.481, 7.232, 6.669], [4.78, 1.286, 21.85], [3.314, 8.611, 18.978], [1.278, 8.007, 23.24], [1.275, 9.261, 21.657], [1.244, 10.206, 17.662], [6.527, 5.423, 22.14], [5.66, 3.778, 17.422], [1.28, 6.536, 21.852], [6.526, 4.048, 23.61], [8.274, 9.263, 21.657], [10.027, 5.424, 22.14], [4.78, 2.756, 23.242], [6.565, 0.039, 20.056], [9.812, 6.442, 18.327], [0.423, 7.001, 14.914], [7.138, 6.425, 16.29], [8.277, 6.538, 21.85], [9.766, 7.237, 16.573], [10.55, 1.646, 15.954], [1.281, 4.01, 21.66], [8.313, 7.53, 19.079], [1.782, 7.655, 16.471], [6.321, 5.531, 17.89], [1.497, 9.396, 19.535], [1.35, 4.056, 19.502], [3.029, 1.608, 23.668], [3.027, 4.049, 23.618], [0.763, 5.13, 14.704], [8.241, 3.834, 19.596], [10.023, 1.609, 23.667], [3.029, 6.859, 23.668], [6.613, 5.065, 19.857], [8.674, 3.957, 14.668], [7.682, 5.654, 14.632], [2.894, 5.237, 19.838], [6.527, 9.299, 23.615], [8.278, 1.291, 21.842], [4.778, 6.538, 21.848], [10.462, 9.515, 15.126], [10.025, 0.173, 22.141], [4.698, 10.234, 19.295], [6.526, 6.857, 23.667], [10.027, 6.859, 23.666], [4.784, 9.262, 21.655], [4.775, 4.011, 21.659], [3.027, 0.173, 22.14], [1.075, 5.119, 17.771], [8.65, 2.139, 18.756], [1.277, 1.286, 21.857], [8.152, 9.438, 19.451], [4.779, 8.007, 23.24], [10.05, 10.361, 19.892], [3.028, 9.3, 23.609], [8.278, 2.757, 23.236], [7.325, 2.267, 14.522], [4.768, 6.898, 17.257], [8.278, 4.015, 21.654], [6.532, 1.606, 23.665], [8.277, 8.008, 23.241], [10.026, 4.051, 23.611], [6.53, 0.171, 22.139], [4.681, 1.332, 18.142], [1.017, 2.466, 18.4], [1.932, 9.492, 15.9], [10.108, 1.084, 17.874], [8.806, 9.957, 17.657], [1.278, 2.759, 23.244], [2.9, 0.288, 20.094], [3.028, 5.421, 22.145], [10.022, 9.3, 23.612], [10.014, 4.913, 19.968], [5.673, 1.684, 15.759], [0.822, 7.531, 19.155], [6.456, 6.024, 12.916], [1.376, 3.425, 16.018], [7.603, 1.333, 11.577], [9.87, 0.685, 14.549], [8.387, 8.88, 15.854], [5.091, 10.414, 14.468], [3.347, 2.964, 16.458], [6.22, 8.744, 15.5], [8.362, 4.93, 17.949], [0.827, 0.293, 13.059], [6.028, 7.703, 12.354], [10.166, 3.79, 12.897], [9.071, 1.756, 13.307], [2.715, 6.714, 18.225], [3.96, 9.379, 16.268], [5.948, 9.05, 18.095], [0.779, 10.497, 10.522], [6.376, 1.048, 13.273], [1.438, 2.708, 13.858]]}, "run_times": ["melt and quench of 2 cells with the learned potential PET-MAD, 64 runs (164 atoms): 2,341 to 5,345 s each on 4 vCPUs (AMD EPYC, Intel Xeon).", "r²SCAN relaxation, 128 runs (164 atoms): 129 to 1,800 s each on 16 vCPUs (AMD EPYC, Intel Xeon).", "HSE06 single point, 4 runs (164 atoms): 453 to 1,175 s each on 16 vCPUs (AMD EPYC, Intel Xeon)."]}